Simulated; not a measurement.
{"material": "amorphous Sn₅₇In₄₃ oxide", "nominal_atomic_percent": {"In": 15.44, "O": 64.09, "Sn": 20.47}, "how_its_cells_were_made": "The learned potential PET-MAD-S 1.6 cooled 6 melts of about 103 atoms (starting temperature 3400 to 4000 K) at 75 to 250 K/ps, with its pressure corrected to DFT's, to 45% of their starting temperature, and then to 300 K in a few ps. VASP, in r²SCAN+rVV10 without spin, then relaxed each glass's atoms and volume at 0 K. Springs kept the hot anions from pairing. So fast a quench leaves more disorder than a real glass has, and the composition may really crystallise or unmix.", "cell": "Number 6 of 6. One cell's values scatter about the glass's.", "atoms_in_the_cell": {"In": 16, "O": 66, "Sn": 21}, "structure": {"method": "A learned potential's quench, last relaxed in r²SCAN+rVV10 by our DFT code.", "cubic_cell_side_angstrom": 10.972, "positions_angstrom": {"In": [[1.97, 9.26, 1.9], [10.0, 9.08, 8.07], [7.24, 7.47, 8.71], [8.3, 4.19, 3.8], [6.93, 9.57, 5.88], [4.56, 10.88, 10.51], [2.05, 8.77, 9.52], [4.38, 5.65, 9.54], [2.73, 2.12, 2.12], [8.8, 4.05, 8.95], [7.76, 5.5, 0.78], [3.15, 4.07, 4.6], [7.42, 0.75, 8.29], [8.25, 9.6, 0.27], [1.79, 3.62, 9.34], [6.52, 2.12, 5.5]], "O": [[7.81, 9.77, 2.4], [8.0, 0.41, 6.13], [8.97, 4.09, 1.91], [9.74, 5.22, 10.6], [8.04, 5.68, 7.92], [10.87, 3.77, 8.37], [8.84, 10.51, 9.25], [6.36, 6.65, 10.47], [4.16, 6.3, 4.96], [4.94, 1.11, 6.57], [4.18, 7.87, 9.46], [6.52, 7.99, 4.63], [6.85, 2.7, 7.49], [8.76, 7.52, 1.22], [1.25, 1.6, 9.63], [8.96, 2.01, 9.03], [7.4, 5.27, 5.4], [0.41, 1.72, 6.6], [1.69, 4.22, 0.45], [5.6, 8.13, 2.3], [0.46, 8.64, 3.23], [1.8, 4.61, 6.2], [7.13, 3.95, 10.5], [6.19, 9.5, 10.77], [7.14, 5.84, 2.73], [0.99, 8.31, 0.27], [10.06, 10.63, 0.68], [2.89, 2.47, 7.81], [4.31, 3.51, 9.96], [9.29, 2.83, 5.53], [4.38, 1.46, 0.97], [4.67, 9.35, 5.72], [9.23, 7.46, 4.28], [5.07, 4.77, 7.87], [3.69, 4.0, 2.49], [2.37, 5.56, 8.81], [3.49, 9.37, 0.47], [10.52, 5.81, 6.99], [5.92, 0.15, 4.21], [1.67, 5.29, 3.59], [7.11, 1.22, 0.88], [3.21, 1.88, 4.17], [5.69, 7.27, 7.27], [2.59, 8.15, 7.44], [0.24, 6.1, 1.67], [9.12, 1.02, 3.4], [10.32, 2.19, 0.54], [1.66, 0.36, 1.59], [3.92, 6.21, 0.5], [6.92, 2.61, 3.56], [6.32, 9.75, 7.94], [0.39, 7.52, 8.8], [4.98, 3.72, 5.58], [10.09, 5.09, 4.63], [0.57, 10.34, 8.81], [10.44, 9.97, 6.16], [5.67, 1.34, 9.41], [0.68, 2.76, 2.67], [0.44, 0.29, 4.09], [2.98, 7.44, 2.62], [3.37, 10.44, 8.75], [3.06, 9.7, 3.84], [8.98, 8.07, 9.76], [1.01, 7.52, 5.49], [8.4, 8.21, 6.93], [2.31, 10.68, 6.18]], "Sn": [[10.33, 0.88, 9.98], [4.85, 2.75, 7.94], [7.23, 0.72, 2.77], [8.89, 6.42, 6.08], [1.81, 0.75, 7.84], [5.6, 5.58, 6.14], [1.45, 6.47, 7.26], [3.94, 0.25, 5.02], [4.99, 7.96, 0.42], [4.45, 8.89, 7.68], [9.92, 0.87, 5.39], [2.6, 5.57, 1.83], [0.17, 6.66, 3.75], [10.92, 3.79, 6.35], [10.78, 0.93, 2.19], [1.08, 9.52, 4.98], [10.8, 4.01, 1.26], [7.65, 7.78, 2.97], [10.43, 7.11, 10.86], [5.81, 2.59, 0.09], [4.42, 8.02, 3.97]]}}, "density": {"method": "The volume that VASP's r²SCAN+rVV10 gave after the learned potential's quench.", "known_error": "It was 4% from the measured density (root mean square) in 45 oxide glasses and dense films.", "g_per_cm3": 6.77}, "thermal_conductivity": {"method": "Calculated by the harmonic theory of Allen and Feldman, in r²SCAN+rVV10 without spin, by our plane-wave PAW DFT code. That relaxed the cell's atoms again at its volume, to 0.003 eV/Å, and found its force constants by perturbation theory, at 500 eV and Γ. They were interpolated to 4×4×4 wavevectors, with the long-ranged forces of the Born charges. A mode's diffusivity sums its couplings to the others by the heat flux, and we gave that sum's delta function a Gaussian's standard deviation of 1 meV, which is four spacings of the lower half of the modes. The modes have Bose–Einstein statistics, and the structure is frozen at every temperature. Anharmonicity, the long free paths of sound waves, any electrons' heat and a film's interfaces are left out.", "known_error": "It usually reads low, and it failed its check on films. For about 55 bulk oxide glasses at room temperature, it gave a median 0.8 of the measured value, and 0.65 to 1.1 for eight in ten. About a quarter of those were measured as diffusivities, which we multiplied by our own heat capacities. For 19 oxide and nitride films the median was 0.8 too, but that range was 0.5 to 1.6, and it predicted the changes between one laboratory's films no better than assuming none. In–Zn and In–Ga–Zn oxides read 0.45 to 0.75, and no oxide of Hf or Zr could be checked. Other temperatures are nearly unchecked, and the cold values can be much lower still, as Si₃N₄'s was at 100 K.", "at_300_k_w_per_m_k": 0.839, "along_x_y_and_z_at_300_k_w_per_m_k": [0.788, 0.895, 0.833], "by_temperature_w_per_m_k": {"100 K": 0.448, "150 K": 0.601, "200 K": 0.709, "250 K": 0.786, "300 K": 0.839, "400 K": 0.904, "500 K": 0.939, "600 K": 0.96}}, "dielectric_response": {"method": "Perturbation theory in r²SCAN+rVV10 by our DFT code, on a shifted 2×2×2 mesh, with the ions' part from the harmonic modes at Γ. One soft mode can dominate that part in a cell.", "known_error": "These weren't themselves checked against measurements. In 356 oxide cells both constants were a median 2% above those of a method in VASP, whose static constant erred by about 25% against measured oxides. That one was 1.6 to 1.8 times too high for five of nine films with much La or Zr, and only 0.4 to 0.6 of the four highest measured constants, those of Nb₂O₅, SrTa₂O₆, LaLuO₃ and a bismuth borate.", "electronic_dielectric_constant": 4.42, "static_dielectric_constant": 14.5, "mean_born_charges_e": {"In": 3.37, "O": -2.12, "Sn": 4.08}}, "notes_on_the_results": {"remarks": ["1 of the 6 melts showed Bragg peaks at first, and ended amorphous only when cooled again, faster."]}, "run_times": ["r²SCAN+rVV10 relaxation, perturbation theory with a field and Allen–Feldman sums in our DFT code (103 atoms): 710 s on 16 vCPUs (AMD EPYC)."]}